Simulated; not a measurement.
{"formula": "Sr3MgZn3", "space_group": "Cmcm", "property": "electric field gradients and quadrupole couplings", "method": {"name": "r²SCAN", "program": "dft", "known_error": "These runs use the DFT code's usual PAW data, as the ground state did."}, "notes": ["The gradients are for atoms at rest. Vzz is the tensor's principal value of largest size. A coupling is the size of eQVzz/h, for the isotope's tabulated quadrupole moment Q (Stone, IAEA, INDC(NDS)-0833, 2021). A site's number counts its element's sites in the structure's order.", "The gradients are those of the magnetic state, whose order, uneven filling of the orbitals or slight distortion can give a site a gradient or an asymmetry that the structure's symmetry forbids. Where it makes a site's atoms differ, the largest is given. An NQR line leaves out the hyperfine field of that order, which would split it."], "caution": "Some of these results are doubtful; see the notes after them.", "values": {"sites": {"Sr1": {"Vzz_1e21_V_per_m2": 3.29, "asymmetry": 0.39, "isotope": "87Sr", "quadrupole_coupling_size_MHz": 24.3, "highest_NQR_line_MHz": 3.99}, "Sr2": {"Vzz_1e21_V_per_m2": 2.93, "asymmetry": 0.77, "isotope": "87Sr", "quadrupole_coupling_size_MHz": 21.6, "highest_NQR_line_MHz": 3.42}, "Mg": {"Vzz_1e21_V_per_m2": 1.19, "asymmetry": 0.38, "isotope": "25Mg", "quadrupole_coupling_size_MHz": 5.71, "highest_NQR_line_MHz": 1.67}, "Zn1": {"Vzz_1e21_V_per_m2": 2.09, "asymmetry": 0.91, "Vzz_axis": "along a", "isotope": "67Zn", "quadrupole_coupling_size_MHz": 6.17, "highest_NQR_line_MHz": 1.66}, "Zn2": {"Vzz_1e21_V_per_m2": 3.41, "asymmetry": 0.18, "Vzz_axis": "at 79° to its shortest bond (to Zn)", "isotope": "67Zn", "quadrupole_coupling_size_MHz": 10.1, "highest_NQR_line_MHz": 3.0}}}, "structure": {"cell": {"a": 4.772, "b": 11.578, "c": 14.993}, "sites": [["Sr", "4c", 0, -0.006, 0.25], ["Sr", "8f", 0, 0.285, 0.1047], ["Mg", "4a", 0, 0, 0], ["Zn", "4c", 0, 0.6881, 0.25], ["Zn", "8f", 0, 0.4261, 0.5961]], "relaxed_in": "r²SCAN", "starting_structure": "a calculated one from the Alexandria database"}, "ground_state": {"method": "r²SCAN", "program": "dft", "energy_above_hull_meV_per_atom": null, "magnetic_order": "ferromagnetic"}, "notes_on_the_results": {"notes": ["At Sr1, Sr2 and Mg, a coarser mesh of k-points may change the gradient by up to a quarter, or by 0.04 × 10²¹ V/m² where it is small.", "Where the asymmetry is near 1, Vzz's sign and axis say little.", "The remaining notes are on the crystal's structure and ground state.", "DFT often gives a metal weak moments that the real one lacks, so this one's may not be real.", "We don't give the energy above the hull, which is in doubt."]}, "run_times": {"this_property": ["r²SCAN single point with electric field gradients (14 atoms, 480 k-points, spin-polarised): 5.1 min on 16 vCPUs (Intel Xeon).", "r²SCAN single point with electric field gradients on a coarser k-mesh as a check (14 atoms, 288 k-points, spin-polarised): 1.9 min on 16 vCPUs (Intel Xeon).", "Together these used 1.9 vCPU-hours."]}}